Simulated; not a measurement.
{"formula": "AgRuCl6", "space_group": "R-3", "property": "altermagnetism and spin splitting", "method": {"name": "r²SCAN", "program": "dft", "known_error": "Its classing of a given order agreed with a second analysis for all 137 antiferromagnets in our tests, so it is as sure as the calculated order and structure."}, "notes": ["These values belong to the calculated collinear order, which may well not be the real one, and another order would have others.", "In the calculated order, spins are opposed in all of the Ru–Ru pairs at 6.15 Å and in none at 6.17 Å. The real crystal's pattern can be another.", "The remaining notes are on the crystal's structure and ground state.", "r²SCAN can choose the wrong magnetic order, or give one to a crystal that really has none."], "caution": "The crystal's structure or ground state is in some doubt; see the notes after the results.", "values": {"is_altermagnet": false, "largest_spin_moment_within_a_sphere_μB": 1.64}, "structure": {"cell": {"a": 6.156, "c": 17.001}, "sites": [["Ag", "3a", 0, 0, 0], ["Ru", "3b", 0, 0, 0.5], ["Cl", "18f", 0.0167, 0.316, 0.4219]], "relaxed_in": "r²SCAN", "starting_structure": "a calculated one, made by putting other elements into a structure from the Materials Project or the Crystallography Open Database and relaxing it with the learned potential PET-OMat"}, "ground_state": {"method": "r²SCAN", "program": "dft", "energy_above_hull_meV_per_atom": 0, "magnetic_order": "antiferromagnetic"}, "notes_on_the_results": {"notes": ["It isn't an altermagnet, since a translation takes one spin's atoms to the other's, which makes the two spins' bands the same at every k-point. None of the orders that were searched is one.", "The remaining notes are on the crystal's structure and ground state.", "The crystal's relaxation began in space group P-1 with 8 atoms in the primitive cell, and ended within 0.03 Å of the higher symmetry of space group R-3.", "Without a U, the gap in r²SCAN of a compound with moments on an open d shell can be several times too narrow.", "The ground state leaves out spin–orbit coupling, which is strong on Ru, and can change or remove the moments, and with them the order and any gap."]}}